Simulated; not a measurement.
{"formula": "Pt6AgSn", "space_group": "P4/mmm", "property": "relaxed structure and formation energy", "method": {"name": "r²SCAN", "program": "our DFT code", "known_error": "On alloys and other crystals with few anions or none in our tests, it missed measured formation enthalpies by 0.05 eV per atom and volumes by 1.5% on average. Its competing phases and elements may have used any of our builds. Put on one zero, their energies agreed within 0.13 meV per atom in nine of ten, but about one magnetic run in fifty ended in another state."}, "notes": ["A learned potential took the relaxation's first steps, and DFT finished it. No distortion of lower symmetry was looked for, except any that an order of spins or orbitals brings, so the crystal may be unstable against one.", "The values with spin–orbit coupling rest on a further run, with no atom moved. All the others leave it out. In our tests on six compounds, our DFT code and VASP differed by 0.01 eV per atom on average in the coupling's effect on the formation energy.", "The hull is built from a list of measured and predicted phases of these elements, in the same method. Most of those were relaxed by a learned potential and then loosely by DFT, which in a few left the potential's cell as it was.", "In our tests the cohesive energies of 22 transition metals missed by 0.4 eV per atom on average, and a compound carries its elements' errors in proportion.", "The states at the Fermi level are averaged over about 0.1 eV.", "A label such as Pt1 counts that element's sites, in the structure's order.", "The formation energy is relative to fcc Pt, fcc Ag and grey Sn.", "Our list of phases has no other structure of this formula, so none was compared.", "r²SCAN puts grey tin, the reference for Sn, about 0.1 eV per atom too far below white tin, the metal (against the real difference in Mehl et al., arXiv:2010.07168). So a metal's formation energy can be about 0.1 eV too high for each Sn atom, as our fit to measured intermetallics also finds, with a wide scatter. That changes its energy above the hull only where elemental Sn is a competing phase."], "structure": {"cell": {"a": 4.017, "c": 7.913}, "sites": [["Pt", "1a", 0, 0, 0], ["Pt", "1b", 0, 0, 0.5], ["Pt", "4i", 0, 0.5, 0.2504], ["Ag", "1c", 0.5, 0.5, 0], ["Sn", "1d", 0.5, 0.5, 0.5]], "relaxed_in": "r²SCAN", "before_relaxation": {"source": "a calculated one from the Alexandria database", "space_group": "P4/mmm", "cell": {"a": 4.045, "c": 7.995}, "sites": [["Pt", "1a", 0, 0, 0], ["Pt", "1b", 0, 0, 0.5], ["Pt", "4i", 0, 0.5, 0.25], ["Ag", "1c", 0.5, 0.5, 0], ["Sn", "1d", 0.5, 0.5, 0.5]]}}, "values": {"formation_energy_eV_per_atom": -0.169, "energy_above_hull_meV_per_atom": 48, "cohesive_energy_eV_per_atom": 5.2, "band_gap_eV": 0.0, "states_at_fermi_level_per_eV_per_atom": 1.03, "unenhanced_sommerfeld_coefficient_mJ_per_K2_per_mol_of_atoms": 2.43, "density_g_per_cm3": 18.17, "volume_Å3_per_atom": 15.96, "magnetic_order": "none", "formation_energy_with_spin_orbit_eV_per_atom": -0.143, "band_gap_with_spin_orbit_eV": 0.0, "states_at_fermi_level_with_spin_orbit_per_eV_per_atom": 1.01, "dimensions_of_bonding": 3, "is_polar": false, "nearest_neighbours_Å": {"Pt–Ag": 2.82, "Pt–Pt": 2.82, "Pt–Sn": 2.82}, "neighbours": {"Pt1": "8 Pt at 2.82 Å and 4 Ag at 2.84 Å [cuboctahedron]", "Pt2": "8 Pt at 2.82 Å and 4 Sn at 2.84 Å [cuboctahedron]", "Pt3": "8 Pt (4 at 2.82 and 4 at 2.84 Å), 2 Sn at 2.82 Å and 2 Ag at 2.82 Å [cuboctahedron]", "Ag": "12 Pt (8 at 2.82 and 4 at 2.84 Å) [cuboctahedron]", "Sn": "12 Pt (8 at 2.82 and 4 at 2.84 Å) [cuboctahedron]"}, "shortest_distances_of_other_pairs_Å": {"Ag–Sn": 3.96}, "lowest_mixture_of_other_formulas": [{"formula": "Pt3Sn", "space_group": "Pm-3m", "share_of_atoms": 0.5, "formation_energy_eV_per_atom": -0.393, "structure_is_from": "the Materials Project"}, {"formula": "PtAg", "space_group": "R-3m", "share_of_atoms": 0.25, "formation_energy_eV_per_atom": -0.082, "structure_is_from": "the Materials Project"}, {"formula": "Pt", "share_of_atoms": 0.25}], "energy_above_that_mixture_meV_per_atom": 48}, "notes_on_the_results": {"notes": ["No lower state came from starting with parallel or opposed spins."]}, "run_times": {"relaxation_and_ground_state": ["The learned potential PET-MAD, first guess at the structure, which DFT may not use (8 atoms): 10 s on 4 vCPUs (AMD EPYC).", "Our DFT code, r²SCAN single point, 12 runs (8 atoms): from 7 s (294 k-points, light settings) to 17 s (294 k-points, spin-polarised, light settings) on 4 vCPUs (AMD EPYC), summing to 2.5 min.", "Our DFT code, r²SCAN relaxation (8 atoms, 294 k-points, 6 steps): 14 s on 4 vCPUs (AMD EPYC).", "Our DFT code, r²SCAN relaxation (8 atoms, 648 k-points, 5 steps): 10 s on 16 vCPUs (AMD EPYC).", "Our DFT code, r²SCAN single point with band energies (8 atoms, 384 k-points, bands at 160 k-points): 15 s on 4 vCPUs (AMD EPYC).", "Our DFT code, r²SCAN single point with density of states (8 atoms, 144 k-points, 1,152-point k-mesh for the density of states): 13 s on 4 vCPUs (AMD EPYC).", "Our DFT code, r²SCAN+SOC single point with density of states (8 atoms, 144 k-points, 1,152-point k-mesh for the density of states): 18 s on 16 vCPUs (AMD EPYC).", "Together these used 21 vCPU-minutes."]}}